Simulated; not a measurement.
{"step": "AlH(N(CH3)3)* → Al(N(CH3)3)* + H*", "face": "RhAl(110)", "about": "Part of a network of reactions for the thermal atomic layer deposition of RhAl on itself. The slab was cut from the crystal at rev-vdW-DF2's lattice (a = 2.990 Å), and is 6.4 Å thick, with its lowest 50% of atoms held and Al and Rh outermost. In rev-vdW-DF2 it had the lowest surface energy of 8 endings of 5 low-index faces that aren't polar, each in its smallest cell, at chemical potentials midway between those of the film's equilibria with its two neighbouring solids. In rev-vdW-DF2's tests of this slab with Cl, CO and an adatom, a finer k-mesh than the energies' moved an energy of adsorption by up to 0.04 eV (2.3%), a wider cell (where the site was the same) by 0.009 eV (0.5%), and more held layers by 0.06 eV (3.7%), where the percentages are of those energies' mean size.", "method": "Plane-wave PAW DFT in our DFT code. rev-vdW-DF2 made the structures and vibrations, from starts that learned potentials proposed, and r²SCAN+rVV10, optB88-vdW and RPBE are single points on those structures. optB88-vdW is close kin to rev-vdW-DF2, so their agreement shows little, and RPBE has no dispersion, so it binds large fragments too weakly. A star marks what is adsorbed. Each fragment is alone in its cell on a clean face, where a film that grows is crowded and rough. Energies are electronic, with no zero-point energy unless they say so. The slab is Al32Rh32, with its lowest 32 atoms held, in a cell of 1.01 nm² by 25 Å, with a dipole correction. Its k-mesh is 2×2 shifted for structures and 3×3 for energies, which are extrapolated from a Gaussian smearing of 0.2 eV. Each energy had a search for lower electronic states. rev-vdW-DF2's also tested for a magnet, and the other methods have spin only where it found one. Wavenumbers are with the slab held still, so by the reduced mass the stretch of a bond to one of its atoms is too low, by up to about half where that atom is much the lighter. Reactants and products are each at their lowest found, and apart, from runs that aren't among those timed here. Atoms count as bonded within 1.22 times the sum of their covalent radii plus 0.1 Å, and hollows of different stacking aren't told apart.", "search": "The learned potential PET-MAD began 18 scans and 40 guesses with the bonds half made, and refined the lowest, which it also tried at 24 other places. Another learned potential climbed from 32 copies of the lowest tops. DFT tried 2 of the lowest paths, and a lower one may exist. Moves between sites and conformers are taken to be faster than the step. One calculator jumped between all these structures, which is the likely cause of any warning on its trajectory's energy.", "known_errors": ["Against 15 barriers of small molecules on Ru, Rh, Ir and NiAl, derived from measurements (three are those of functionals that match molecular beams, one of them RPBE), the mean absolute error was 0.41 eV (46% of the mean size) in rev-vdW-DF2, 0.50 (55%) in r²SCAN+rVV10, 0.35 (39%) in optB88-vdW and 0.16 (18%) in RPBE. On average rev-vdW-DF2 put the 7 from the gas 0.56 eV (77%) too low, the 5 splittings on the surface 0.29 eV (31%) too low and the 3 recombinations 0.28 eV (22%) too high. In rev-vdW-DF2, 29 differences between them of over 0.2 eV (0.87 on average) were 58% off, and 86% had the right sign. So rev-vdW-DF2 missed our pass mark (0.2 eV and 25%, with differences under 50% off and 85% right in sign). RPBE met it. Trends between faces are barely tested. No measured case had a halogen, a precursor or a large ligand, or was on Mo or a silicide.", "In all 26 whole reactions that were checked against tabulated enthalpies (of metal halides, carbonyls and RuO₄), all four methods put the way from the gaseous precursor to the film too far uphill, by a mean 1.6 to 1.9 eV a molecule (47% to 57% of the mean size). Their spread doesn't show this error, and how it's shared among the steps is unknown.", "A random 162 steps were searched again on PET-MAD alone, about three times as hard and from another seed. In rev-vdW-DF2 its top was over 0.1 eV lower (about 14% of a typical barrier) in 24, and that much higher in 11. Only 10 of the lower ones were converged saddles that lead to the products, and those were at most 0.5 eV lower.", "As a test of the program alone, VASP made r²SCAN+rVV10 single points on the same structures for 1099 steps of smaller fragments without spin. Its barriers differed from our DFT code's by a mean 0.004 eV (0.6% of their mean size), and by at most 0.03."], "outcome": "The top is a saddle that was converged on DFT's forces, with a negative curvature along its mode. DFT relaxations from its two sides gave the structures before and after it. Those could stop at 0.05 eV/Å, so either may be a shelf and no true minimum.", "top_above_the_reactants_eV": {"rev-vdW-DF2": 0.03, "r²SCAN+rVV10": 0.04, "optB88-vdW": 0.05, "RPBE": 0.03, "range": "0.02 eV, of values near zero (0.02 eV without RPBE)"}, "reaction_energy_eV": {"rev-vdW-DF2": -0.22, "r²SCAN+rVV10": -0.21, "optB88-vdW": -0.2, "RPBE": -0.23, "range": "0.03 eV, 14% of their mean size (0.02 eV without RPBE)", "signs": "agree"}, "rates": {"about": "By transition-state theory, at kT/h over the highest in free energy of the top and the two sides, with no tunnelling, diffusion or count of equivalent paths. Where two fragments meet, a constant is per site, and is to be multiplied by both coverages. The adsorbate's atoms vibrate harmonically on a rigid slab, with imaginary modes and those under 50 cm⁻¹ raised to that, which understates the entropy of what is loosely bound.", "°C": [200, 300, 400], "forward": {"rev-vdW-DF2_zero_point_change_to_the_top_eV": -0.04, "rev-vdW-DF2_prefactor_over_the_top_at_300_°C_per_s": "1.4e+13", "log10_rate_constant_per_s": {"rev-vdW-DF2": [13.0, 13.1, 13.1], "r²SCAN+rVV10": [13.0, 13.1, 13.1], "optB88-vdW": [13.0, 13.1, 13.1], "RPBE": [13.0, 13.1, 13.1], "range": [0.0, 0.0, 0.0], "range_without_RPBE": [0.0, 0.0, 0.0]}}, "backward": {"rev-vdW-DF2_zero_point_change_to_the_top_eV": -0.02, "rev-vdW-DF2_prefactor_over_the_top_at_300_°C_per_s": "1.5e+13", "log10_rate_constant_per_s": {"rev-vdW-DF2": [10.5, 11.0, 11.4], "r²SCAN+rVV10": [10.6, 11.1, 11.5], "optB88-vdW": [10.7, 11.2, 11.6], "RPBE": [10.3, 10.9, 11.3], "range": [0.4, 0.3, 0.3], "range_without_RPBE": [0.2, 0.2, 0.2]}}}, "in_rev-vdW-DF2": {"apart": {"AlH(N(CH3)3)*": "Al to 2 Al and 2 Rh; H to 1 Rh", "Al(N(CH3)3)*": "Al to 2 Al and 2 Rh", "H*": "H to 1 Al and 2 Rh"}, "along_the_path": {"before": {"eV_against_the_top_on_the_structures_mesh": -0.03, "parting_Al1–H15_Å": 1.95, "bonded": "Al to 2 Al and 2 Rh; H to 1 Rh"}, "top": {"eV_against_the_top_on_the_structures_mesh": 0.0, "parting_Al1–H15_Å": 2.42, "bonded": "Al to 2 Al and 2 Rh; H to 1 Rh"}, "after": {"eV_against_the_top_on_the_structures_mesh": -0.15, "parting_Al1–H15_Å": 3.18, "bonded": "Al to 2 Al and 2 Rh; H to 2 Rh"}}, "at_the_top": {"bonds_to_the_slab_Å": {"Al1–Rh(s)": [2.31, 2.37], "Al1–Al(s)": [2.83, 2.85], "H15–Rh(s)": [1.65]}, "own_bonds_Å": {"Al1–N6": 2.02, "C2–N6": 1.49, "N6–C7": 1.49, "N6–C11": 1.49}, "bader_charge_e": 1.32, "bader_charges_e": {"Al1": 1.57, "C2": 0.28, "N6": -1.17, "C7": 0.27, "C11": 0.27}, "work_function_eV": {"clean": 5.05, "with_it": 2.66}, "d_band_centre_of_the_bonded_atoms_when_clean_eV": -1.61, "largest_move_of_a_slab_atom_Å": 0.18, "wavenumbers_cm-1": "312i 35 47 55 116 145 167 198 226 243 273 284 286 402 403 410 533 787 973 977 1035 1081 1082 1220 1223 1227 1393 1395 1426 1428 1432 1434 1453 1454 1461 1730 2925 2928 2932 3008 3010 3015 3037 3039 3042", "structure_Å": "Al1 0.00 0.00 1.70; C2 -0.50 -0.95 4.36; H3 -1.56 -0.73 4.16; H4 -0.32 -0.93 5.45; H5 -0.26 -1.94 3.96; N6 0.35 0.08 3.70; C7 1.79 -0.22 3.93; H8 2.03 -1.20 3.49; H9 2.40 0.54 3.44; H10 1.99 -0.24 5.01; C11 0.02 1.44 4.20; H12 0.65 2.17 3.69; H13 -1.04 1.66 3.97; H14 0.18 1.48 5.29; H15 1.64 1.75 1.41; Al(s) -1.77 1.32 -0.06; Al(s) 1.84 -1.24 -0.09; Rh(s) -0.81 -1.17 -0.12; Rh(s) 0.93 1.34 -0.02"}}, "run_times": ["a search for a fragment's poses with the learned potential PET-MAD (79 atoms): 452 s on 16 vCPUs (AMD EPYC).", "a search for a step's saddles with the learned potential PET-MAD (79 atoms): 685 s on 16 vCPUs (AMD EPYC).", "rev-vdW-DF2 search for a saddle and its ends in our DFT code, with the learned potential PET-MAD choosing the steps, 2 runs (79 atoms): 208 to 299 s each on 16 vCPUs (AMD EPYC).", "rev-vdW-DF2 relaxation of a slab in our DFT code (64 atoms): 21 s on 16 vCPUs (AMD EPYC).", "rev-vdW-DF2 single point on a slab in our DFT code, with a search for lower electronic states, 3 runs (64 to 79 atoms): 12 to 166 s each on 16 vCPUs (AMD EPYC).", "r²SCAN+rVV10 single point on a slab in our DFT code, with a search for lower electronic states, 2 runs (64 to 79 atoms): 72 to 77 s each on 16 vCPUs (AMD EPYC).", "optB88-vdW single point on a slab in our DFT code, with a search for lower electronic states, 2 runs (64 to 79 atoms): 21 to 43 s each on 16 vCPUs (AMD EPYC, Intel Xeon).", "RPBE single point on a slab in our DFT code, with a search for lower electronic states, 2 runs (64 to 79 atoms): 18 to 28 s each on 16 vCPUs (AMD EPYC).", "searches for saddles and their ends with a learned potential, and not DFT (79 atoms): 31 s on one shared H100.", "rev-vdW-DF2 force constants of an adsorbate by finite differences in our DFT code, 3 runs (79 atoms): 283 to 371 s each on 16 vCPUs (AMD EPYC, Intel Xeon)."]}